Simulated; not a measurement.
{"formula": "KRhNp2S4", "space_group": "Cmcm", "property": "Mössbauer parameters", "of": {"nucleus": "237Np"}, "method": {"name": "r²SCAN", "program": "dft", "known_error": "In our tests its isomer shifts missed 6 measured ones by 6 mm/s on average, of a range of 92."}, "notes": ["The parameters are for atoms at rest. They are calculated with harder PAW data than usual. Velocities are for the γ ray of 59.54 keV. The coupling is eQVzz, for the ground level's tabulated quadrupole moment Q of +3886 mb (Stone, IAEA, INDC(NDS)-0833, 2021).", "The isomer shift is against NpAl₂, from the density at the nucleus by a straight line that is fitted to the measured shifts of 6 sites. So few sites, of which only one is in a metal, make the known error itself unsure. The one of Np(VI) was missed by 16 mm/s when it was left out of the fit. We haven't compared this nucleus's calculated couplings with measured ones.", "Spin–orbit coupling is left out, which can move the gradients at and beside Np. In our tests it moved some heavy elements' by next to nothing, and Bi's in Bi₂Se₃ by over half.", "The gradients are those of the magnetic state, whose order, uneven filling of the orbitals or slight distortion can give a site a gradient or an asymmetry that the structure's symmetry forbids.", "The remaining notes are on the crystal's structure and ground state.", "A partly filled 5f shell has several states in r²SCAN, and a calculation can end in one that is up to 0.1 eV per atom above the lowest, with another gap and another ranking of the magnetic orders. In our tests, r²SCAN's volumes for metals with moments on uranium, plutonium or americium ran from 6% too small to 15% too large.", "The ground state's moments on neptunium are the spins alone, without the orbital moments that spin–orbit coupling brings. The real moments on neptunium, and their order, may be quite different, and in many such metals they vanish.", "DFT can miss strong correlation in the 5f bands of neptunium, so the real states at the Fermi level may be quite different.", "r²SCAN can give a metal moments that are too large, or that the real one lacks, and can choose the wrong order."], "caution": "The crystal's structure or ground state is in some doubt; see the notes after the results.", "values": {"sites": {"Np": {"isomer_shift_mm_per_s": 16, "quadrupole_coupling_mm_per_s": null}}}, "structure": {"cell": {"a": 3.886, "b": 14.009, "c": 13.775}, "sites": [["K", "4c", 0, 0.1064, 0.25], ["Rh", "4c", 0, 0.8387, 0.25], ["Np", "8f", 0, 0.3659, 0.0631], ["S", "4a", 0, 0, 0], ["S", "4c", 0, 0.4304, 0.25], ["S", "8f", 0, 0.2673, 0.6103]], "relaxed_in": "r²SCAN", "starting_structure": "a calculated one from the Alexandria database"}, "ground_state": {"method": "r²SCAN", "program": "dft", "energy_above_hull_meV_per_atom": 73, "magnetic_order": "antiferromagnetic", "kind_of_order_is_decided_in_this_method": false}, "notes_on_the_results": {"notes": ["At Np the calculation gives a quadrupole coupling eQVzz of −4.83 mm/s, from Vzz = −2.47 along a and η = 0.19 (a coarser mesh of k-points changes it by 0.32 mm/s), with Vzz in 10²¹ V/m².", "No quadrupole coupling is given as a value, since the f shell may be partly filled, and this calculation can't be relied on for which of its orbitals are filled.", "No hyperfine field is given, since at Np it usually comes mostly from the 5f electrons' orbital moment, which needs spin–orbit coupling.", "The remaining notes are on the crystal's structure and ground state.", "The magnetic order is undecided, since the lowest states are too close to rank with confidence."]}, "run_times": {"this_property": ["r²SCAN single point with electric field gradients, with its SCF unconverged, 2 runs (32 atoms, spin-polarised, 800 eV cutoff): 16 min (99 k-points) and 45 min (132 k-points) on 16 vCPUs (Intel Xeon).", "r²SCAN single point with electric field gradients (32 atoms, 132 k-points, spin-polarised, 800 eV cutoff): 30 min on 16 vCPUs (Intel Xeon).", "r²SCAN single point with electric field gradients (32 atoms, 99 k-points, spin-polarised, 800 eV cutoff): 17 min on 32 vCPUs (Intel Xeon).", "Together these used 33 vCPU-hours."]}}